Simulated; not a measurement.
{"formula": "Sr4PSe2", "space_group": "Cmcm", "property": "relaxed structure and formation energy", "method": {"name": "r²SCAN+rVV10", "program": "dft", "known_error": "On compounds with a large volume per atom in our tests, it missed measured formation enthalpies by 0.06 eV per atom and volumes by 1.7% on average. Its competing phases and elements may have used any of our builds. Put on one zero, their energies agreed within 0.13 meV per atom in nine of ten, but about one magnetic run in fifty ended in another state."}, "notes": ["A learned potential took the relaxation's first steps, and DFT finished it. No distortion of lower symmetry was looked for, except any that an order of spins or orbitals brings, so the crystal may be unstable against one.", "A label such as Sr1 counts that element's sites, in the structure's order.", "Our list of phases has no other structure of this formula, so none was compared.", "Its gap is called direct or indirect in the zone of the magnetic cell, which is twice as large as the crystal's primitive cell and folds its bands.", "r²SCAN+rVV10 can choose the wrong magnetic order, or give one to a crystal that really has none."], "values": {"formation_energy_eV_per_atom": -1.734, "energy_above_hull_meV_per_atom": 94, "cohesive_energy_eV_per_atom": 4.12, "band_gap_eV": 0.41, "gap_is_direct": true, "least_direct_gap_eV": 0.41, "density_g_per_cm3": 3.96, "volume_Å3_per_atom": 32.29, "magnetic_order": "antiferromagnetic", "kind_of_order_is_decided_in_this_method": true, "net_moment_μB_per_formula_unit": 0.0, "dimensions_of_bonding": 3, "is_polar": false, "nearest_neighbours_Å": {"Sr–Se": 3.03, "Sr–P": 3.09}, "neighbours": {"Sr1": "4 Se at 3.03 Å [SrSe₄ square]", "Sr2": "2 P at 3.09 Å and 2 Se at 3.11 Å [SrP₂Se₂, with angles of 89, 108 and 129°]", "Sr3": "3 Se (1 at 3.05 and 2 at 3.14 Å) and 2 P at 3.19 Å [SrSe₃P₂ square pyramid]", "P": "6 Sr (2 at 3.09 and 4 at 3.19 Å)", "Se": "6 Sr at 3.03 to 3.14 Å"}, "shortest_distances_of_other_pairs_Å": {"Sr–Sr": 3.49}, "lowest_mixture_of_other_formulas": [{"formula": "SrSe", "space_group": "Fm-3m", "share_of_atoms": 0.571, "formation_energy_eV_per_atom": -2.388, "structure_is_from": "the Materials Project"}, {"formula": "Sr5P3", "space_group": "P6_3/mcm", "share_of_atoms": 0.381, "formation_energy_eV_per_atom": -1.217, "structure_is_by_analogy": true}, {"formula": "Sr", "share_of_atoms": 0.048}], "energy_above_that_mixture_meV_per_atom": 94}, "structure": {"cell": {"a": 4.337, "b": 14.225, "c": 14.653}, "sites": [["Sr", "4a", 0, 0, 0], ["Sr", "4c", 0, 0.4593, 0.25], ["Sr", "8f", 0, 0.2772, 0.6308], ["P", "4c", 0, 0.114, 0.25], ["Se", "8f", 0, 0.3646, 0.059]], "relaxed_in": "r²SCAN+rVV10", "before_relaxation": {"source": "a calculated one from the Alexandria database", "space_group": "Cmcm", "cell": {"a": 4.357, "b": 14.374, "c": 14.815}, "sites": [["Sr", "4a", 0, 0, 0], ["Sr", "4c", 0, 0.4621, 0.25], ["Sr", "8f", 0, 0.2778, 0.6301], ["P", "4c", 0, 0.115, 0.25], ["Se", "8f", 0, 0.365, 0.0599]]}}, "notes_on_the_results": {"notes": ["The hull is built from a list of measured and predicted phases of these elements, in the same method. Most of those were relaxed by a learned potential and then loosely by DFT, which in a few left the potential's cell as it was. Unlike the crystal, the competing phases and elements weren't searched for opposed orders of spins that no one atom holds, which could lower some of them.", "Through its 4 Se, Sr1 shares edges with 4 Sr, and corners with 12 Sr (Sr–Se–Sr 89 to 177°). Through its 2 P and 2 Se, Sr2 shares edges with 2 Sr, and corners with 16 Sr (Sr–Se/P–Sr 89 to 178°). Through its 2 P and 3 Se, Sr3 shares edges with 7 Sr, and corners with 11 Sr (Sr–Se/P–Sr 89 to 178°).", "The formation energy is relative to fcc Sr (ferromagnetic in r²SCAN+rVV10, unlike the real metal; the moments lower that metal by about 8 meV per Sr atom), black P (measured enthalpies usually start from red P or else from white P, which lies higher) and trigonal Se.", "Each spin is spread over several atoms or lies between them. The spin density's absolute value adds up to 0.89 μB per formula unit, and the moments within atomic spheres, without their signs, to 0.17. The state that counts as parallel spins has a net moment of 0.99 μB per formula unit."]}, "run_times": {"relaxation_and_ground_state": ["The learned potential PET-MAD, first guess at the structure, which DFT may not use (14 atoms): 12 s on 4 vCPUs (AMD EPYC).", "r²SCAN+rVV10 single point, 2 runs (14 atoms): 13 s (80 k-points, light settings) and 17 s (24 k-points, spin-polarised) on 4 vCPUs (Intel Xeon).", "r²SCAN+rVV10 single point, 12 runs: from 7 s (14 atoms, 80 k-points, spin-polarised, light settings) to 19 s (14 atoms, 192 k-points, spin-polarised) on 16 vCPUs, summing to 2.2 min.", "r²SCAN+rVV10 relaxation, 2 runs (14 atoms): 11 s (96 k-points, 5 steps) and 19 s (80 k-points, spin-polarised, 6 steps) on 16 vCPUs (AMD EPYC).", "r²SCAN+rVV10 single point, 25 runs (spin-polarised): from 21 s (14 atoms, 40 k-points, light settings) to 4.3 min (28 atoms, 96 k-points) on 4 vCPUs (Intel Xeon), summing to 36 min.", "r²SCAN+rVV10 single point (28 atoms, 96 k-points, spin-polarised): 2.9 min on 16 vCPUs (Intel Xeon).", "r²SCAN+rVV10 single point with band energies, 2 runs (28 atoms, 96 k-points, spin-polarised): 2.5 min (bands at 21 k-points) and 4.8 min (bands at 63 k-points) on 16 vCPUs (Intel Xeon).", "Together these used 5.9 vCPU-hours."]}}